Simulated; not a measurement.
{"formula": "RbO2H2F", "space_group": "P-42_1m", "property": "spin–orbit splittings at the band edges", "method": {"name": "r²SCAN with spin–orbit coupling", "program": "dft", "known_error": "In our tests on 11 semiconductors with no atom heavier than tellurium, r²SCAN's split-off energies were typically 5% under the measured ones (in Carrier and Wei, arXiv:cond-mat/0403409), while its gaps are usually too narrow, and its spin splittings have had only one test against measurement (Sakano et al., arXiv:1205.3005)."}, "notes": ["The bands, and so the gap, were made self-consistent with spin–orbit coupling, with no atom moved.", "The remaining notes are on the crystal's structure and ground state.", "The gap in r²SCAN is typically 20 to 30% too narrow, by our tests."], "structure": {"cell": {"a": 12.062, "c": 4.346}, "sites": [["Rb", "2a", 0, 0, 0], ["Rb", "2c", 0, 0.5, 0.2679], ["Rb", "4e", 0.2355, 0.7355, 0.2547], ["O", "8f", 0.0022, 0.2122, 0.3599], ["O", "8f", 0.0083, 0.2179, 0.6937], ["H", "8f", 0.038, 0.7147, 0.7361], ["H", "8f", 0.0682, 0.2585, 0.3007], ["F", "4e", 0.1124, 0.6124, 0.7782], ["F", "4e", 0.3344, 0.8344, 0.7615]], "relaxed_in": "r²SCAN", "starting_structure": "a measured one from the Crystallography Open Database"}, "values": {"r²SCAN_gap_without_the_coupling_eV": 4.94, "r²SCAN_gap_with_the_coupling_eV": 4.93, "valence_top_at": "Γ", "conduction_bottom_at": "Z", "valence_spin_splitting_meV": 0, "valence_spin_splitting_coefficient_α_eV_Å": "under 0.05", "conduction_spin_splitting_meV": 0, "conduction_spin_splitting_coefficient_α_eV_Å": "under 0.05"}, "ground_state": {"method": "r²SCAN", "program": "dft", "energy_above_hull_meV_per_atom": 146, "magnetic_order": "none"}, "notes_on_the_results": {"notes": ["Without the coupling, neither edge is a threefold level that lies clear of the other bands, so no split-off energy is given.", "Spins at the valence edge: the band's two branches lie within 1 meV of each other. Near Γ they have no splitting that is linear in k, or one with a coefficient under 0.05 eV Å.", "Spins at the conduction edge: the band's two branches lie within 1 meV of each other. Near Z they have no splitting that is linear in k, or one with a coefficient under 0.05 eV Å. The fit gives about 0.005, which is too small to be resolved here."]}, "run_times": {"this_property": ["r²SCAN+SOC single point with band energies (48 atoms, 16 k-points, with a search for the band edges over many further k-points): 2.5 min on 16 vCPUs (AMD EPYC)."]}}